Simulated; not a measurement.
{"formula": "Ca12PdZn6", "space_group": "Im-3", "property": "electric field gradients and quadrupole couplings", "method": {"name": "r²SCAN", "program": "dft", "known_error": "In our tests on 74 crystals, 83 quadrupole couplings of various elements lay typically 10% from the measured ones, and within 25% four times in five, though small ones can be far off."}, "notes": ["The gradients are for atoms at rest. Vzz is the tensor's principal value of largest size. A coupling is the size of eQVzz/h, for the isotope's tabulated quadrupole moment Q (Stone, IAEA, INDC(NDS)-0833, 2021)."], "caution": "Some of these results are doubtful; see the notes after them.", "structure": {"cell": {"a": 10.391}, "sites": [["Ca", "24g", 0, 0.1841, 0.2893], ["Pd", "2a", 0, 0, 0], ["Zn", "12e", 0.1208, 0, 0.5]], "relaxed_in": "r²SCAN", "starting_structure": "a calculated one from the Alexandria database"}, "values": {"sites": {"Ca": {"Vzz_1e21_V_per_m2": 1.23, "asymmetry": 0.73, "isotope": "43Ca", "quadrupole_coupling_size_MHz": 1.22, "highest_NQR_line_MHz": 0.246}, "Pd": {"Vzz_1e21_V_per_m2": 0.0}, "Zn": {"Vzz_1e21_V_per_m2": 3.13, "asymmetry": 0.79, "Vzz_axis": "along ⟨100⟩", "isotope": "67Zn", "quadrupole_coupling_size_MHz": 9.23, "highest_NQR_line_MHz": 2.53}}}, "ground_state": {"method": "r²SCAN", "program": "dft", "energy_above_hull_meV_per_atom": 83, "magnetic_order": "none"}, "notes_on_the_results": {"notes": ["At Ca, a coarser mesh of k-points may change the gradient by up to a quarter, or by 0.04 × 10²¹ V/m² where it is small."]}, "run_times": {"this_property": ["r²SCAN single point with electric field gradients, 2 runs (19 atoms): 16 s (6×6×6 k-mesh) and 26 s (7×7×7 k-mesh) on 16 vCPUs (Intel Xeon)."]}}